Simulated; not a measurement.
{"formula": "Hf3GeO8", "space_group": "I-42m", "property": "point defect", "of": {"defect": "interstitial H"}, "method": {"name": "DD-RSH-CAM supercell at one k-point, with the atoms held where r²SCAN left them after a search in PBEsol, and corrected for its size", "program": "VASP 6.6.1, with our DFT code for the band gap and the permittivities, and pydefect 0.10.1 for the correction", "known_error": "Hydrogen's levels were 0.13 eV from measured ones on average in eight semiconductors, though in wide gaps it came out deep where a shallow state is also seen."}, "notes": ["Charges from +1 to −3 were calculated, in a supercell of 60 atoms whose images lie 9.5 Å apart. There, at one mean-value k-point, away from Γ, VASP relaxed 18 defect structures with PBEsol, and then, with r²SCAN, the best at each charge that the defect held. A relaxation stops, often at its first step in the second functional, once it is predicted to gain under 4 meV more in the first or 8 meV in the second, and that gain is counted. One that runs out of steps may have up to 50 meV left. The size correction (after Kumagai and Oba) uses a static permittivity of 15 to 26 by axis.", "The study in r²SCAN has these doubts. A charge more negative than −1 would be unusual for this defect, and isn't counted. Its last electrons may be trapped on the host's atoms beside it. Whether a charge more negative than −1 is stable isn't known, since that turns on an energy that this method can't give. The hybrid ran only on its structures, so a level beside a charge of −3 isn't settled here either.", "Only its likeliest places were calculated, so a lower one may have been missed. Only the nearest neighbours are listed, so longer bonds may be left out.", "The remaining notes are on the crystal's structure and ground state.", "The gap in r²SCAN is typically 20 to 30% too narrow, by our tests."], "caution": "Some of these results are doubtful; see the notes after them.", "structure": {"cell": {"a": 4.984, "c": 10.442}, "sites": [["Hf", "2a", 0, 0, 0], ["Hf", "4d", 0, 0.5, 0.25], ["Ge", "2b", 0, 0, 0.5], ["O", "8i", 0.1966, 0.1966, 0.1599], ["O", "8i", 0.2148, 0.2148, 0.4113]], "relaxed_in": "r²SCAN", "starting_structure": "a calculated one from the Materials Project"}, "values": {"host_band_gap_eV": 7.51, "stable_charges": [1, -1], "further_charges_may_be_stable": true, "transition_levels": [{"charges": "+1/-1", "above_valence_band_eV": 5.05, "below_conduction_band_eV": 2.45}]}, "ground_state": {"method": "r²SCAN", "program": "our DFT code", "energy_above_hull_meV_per_atom": 12, "magnetic_order": "none"}, "notes_on_the_results": {"notes": ["VASP then ran DD-RSH-CAM on six of the defect's structures and on the perfect cell, with the atoms held. Those are the states that were stable in r²SCAN or might become so, and the hybrid hasn't tested any other charge. The valence-band top is the perfect cell's highest level, moved by r²SCAN's step from its k-point to the true top, and the gap of 7.5 eV is DD-RSH-CAM's by our DFT code. These values leave out spin–orbit coupling, which narrows the ground state's gap by 0.04 eV. DD-RSH-CAM's share of exact exchange falls from 100% at short range to 22% at long range, which is the inverse of the crystal's electronic permittivity, and is half way between at 0.3 Å. Where a band edge is made of d levels whose shell isn't full, DD-RSH-CAM's gap can be far too wide: by 1 to 3 eV in the monoxides from MnO to NiO (Liu et al., 2020, J. Phys.: Condens. Matter 32, 015502). In our tests it is 0.7 eV too wide in TiO₂, whose shell is empty, and in LiCoO₂, whose cobalt has no moment, it is 6.5 eV where HSE06 gives 4.2.", "As the Fermi level rises through the gap, the defect's charge seems to go from +1 to −1, then −3. (+1/−1) lies 5.05 eV above the valence-band top and 2.45 eV below the conduction-band bottom. It takes more than one electron at once (negative U), and there the charge 0 lies 1.44 eV higher. (−1/−3) isn't settled, and came out 6.15 eV above the valence-band top and 1.35 eV below the conduction-band bottom. It takes more than one electron at once (negative U), and there the charge −2 lies 0.76 eV higher.", "Counting from the valence-band top, the study from r²SCAN's energies, in HSE06's gap of 6.4 eV, has (+1/−1) at 4.19 eV; (−1/−3) at 5.27 eV. That puts (+1/−1) 2.19 eV and (−1/−3) 1.11 eV below HSE06's conduction-band bottom. Not all of that study's levels are settled.", "At a charge of +1, it has 1 O at 1.01 Å. At a charge of −1, it has 2 Hf at 2.06 Å and 6 O at 2.09 to 2.42 Å. At a charge of −3, it has 2 Hf at 1.92 to 1.99 Å and 6 O at 2.10 to 2.31 Å.", "At a charge of −3, DD-RSH-CAM leaves a force of 0.7 eV/Å, net of any in the perfect cell, on an atom, so that state might gain up to some tenths of an eV by relaxing."]}, "run_times": {"this_property": ["Our DFT code, r²SCAN DFPT permittivity and Born charges with their ground state (12 atoms, 75 k-points, further k-points of its own for the field's response): 17 s on 4 vCPUs (Intel Xeon 6975P-C).", "Our DFT code, RPA@r²SCAN dielectric matrix at one q-point with its ground state (12 atoms, 9 k-points, 1,164 empty bands, 150 eV screening cutoff): 25 s on 16 vCPUs (AMD EPYC).", "Our DFT code, DD-RSH-CAM single point (12 atoms, 75 k-points): 24 s on 16 vCPUs (AMD EPYC).", "Our DFT code, DD-RSH-CAM's screened stand-in single point with band energies (12 atoms, 75 k-points, bands at 6 k-points): 72 s on 16 vCPUs (AMD EPYC).", "Our DFT code, HSE06 single point with band energies (12 atoms, 75 k-points, bands at 6 k-points): 70 s on 16 vCPUs (AMD EPYC).", "Our DFT code, r²SCAN single point with band energies (12 atoms, 147 k-points, bands at 4 k-points): 12 s on 4 vCPUs (Intel Xeon Platinum 8259CL).", "Our DFT code, r²SCAN DFPT Γ-point phonons, permittivity and Born charges with their ground state (12 atoms, 75 k-points, further k-points of its own for the field's response): 65 s on 4 vCPUs (Intel Xeon 6975P-C).", "pydefect, finite-size charge corrections, 32 runs: 2 to 5 s each on 4 vCPUs, summing to 93 s.", "Its runs, timed or not, include those on the perfect crystal, and the semilocal search for the defect's structures."]}}